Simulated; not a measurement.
{"material": "I4₁md NbP(001) on I4/mmm Pt₂Si(101)", "family": "joints between two conductors", "design": {"substrate": "Pt2Si", "film": "NbP", "fit": 1}, "method": "One abrupt interface between two stoichiometric slabs in vacuum, at 0 K, with the film strained to the substrate. Indices are on the axes of each space group's standard setting. Each crystal was relaxed beforehand in r²SCAN+rVV10 in VASP. The learned potential PET-MAD ranked its faces and endings, and with D3 chose the arrangement, and but for magnetic metals and some other magnets set the film's thinning and inner displacements and each slab's far face, which DFT holds as they are. On earlier builds of our DFT code (PAW, 480 eV, dipole correction), r²SCAN+rVV10 first relaxed up to 6 Å on each side of the interface, and the same atoms of each slab alone, for up to three pairs of endings. The reported pair is the one that then had the highest work of separation less the cost of its two cuts, which is the potential's less what the bare slabs gain in DFT. The (001) of NbP is cut with its metal outermost. Wherever its bare slab's outer plane isn't yet wholly of P, the method starts that slab again with its outer bilayer slid and turned over, so that each Nb lies over an atom of P in the next bilayer, and each P over one of Nb. The film is then joined to the substrate again. PET-MAD, with D3, tries 48 placings of the two relaxed slabs as rigid bodies, and r²SCAN+rVV10 relaxes the best. That cell ends 0.37 J/m² above the first, so the first is reported. In the reported joined cell, NbP's outer plane is still wholly of Nb. The other bare slab is the search's own, and may not be its lowest.", "check_against_measurements": {"summary": "The works were compared with published values for 30 pairs. The 6 pairs of solid elements, whose values rest on estimated surface energies, were 0.27 J/m² off (root mean square), but the 24 of a metal on a carbide, nitride or boride, mostly measured as liquid drops and then raised by 28% (the median by which the solid metals' calculated surface energies exceed their liquids' measured surface tensions), were 1.3 J/m² too high on average, and their differences hardly beat predicting none (1.15 against 1.26 J/m²). The work functions of 41 faces, nearly all of elements, were 0.31 eV off, and 0.11 eV too low on average. Works between other compounds, and the distance, are unchecked. About a fifth of the library was added after this comparison: most of its magnets, ordered alloys and semimetals, every crystal of over 24 atoms, and those with Pr, Nd or a noble gas.", "properties": {"work of separation": {"bar": "missed, with an error in a change of 1.18 J/m², against a bar of 0.45 and 1.44 for predicting no change", "least_change_taken_as_resolved": "1.45 J/m²"}, "contact potential": {"bar": "missed, with an error in a change of 0.41 eV, against a bar of 0.30 and 0.82 for predicting no change", "least_change_taken_as_resolved": "0.45 eV"}}}, "warnings": ["Nothing tests how far the two crystals would react in time, or whether this interface could be grown. Other faces, endings or oxygen contents can give very different values."], "caution": "Some of these results are doubtful; see the notes after them.", "substrate": {"formula": "Pt2Si", "space_group": "I4/mmm", "lattice_lengths_A": [3.938, 3.938, 5.954], "face": "(101)", "cells_in_the_ending": 1, "outer_planes_before_relaxing": "Pt, Si at 0.8 Å, Pt at 1.6 Å", "on_the_relaxed_bare_face": "each element's outermost atom lies at a depth of 0.0 Å for Pt and 0.5 Å for Si", "bare_work_function_eV": 5.02}, "film": {"formula": "NbP", "space_group": "I4_1md", "lattice_lengths_A": [3.334, 3.334, 11.399], "face": "(001)", "cells_in_the_ending": 1, "outer_planes_before_relaxing": "Nb, P at 0.9 Å, Nb at 2.8 Å", "on_the_relaxed_bare_face": "each element's outermost atom lies at a depth of 0.0 Å for P and 0.8 Å for Nb", "note": "The lattice lengths are the unstrained crystal's, and the bare levels the strained film's.", "bare_work_function_eV": 4.62}, "fit": "6 cells of NbP(001) on 5 of Pt₂Si(101), with [100] along [1-3-1], in 70.3 Å² and 120 atoms; the film is strained by +4.9% and +0.5% in the plane and −2.2% along its normal", "values": {"work_of_separation_J_per_m2": 2.39, "shortest_distance_across_A": 2.71, "contact_potential_eV": -0.4}, "standard_errors": {}, "definitions": {"work_of_separation_J_per_m2": "The energy to part the interface into two relaxed slabs, with the film still strained.", "shortest_distance_across_A": "The shortest distance between an atom of the substrate and one of the film.", "contact_potential_eV": "The film's work function less the substrate's, on the bare faces that join."}, "search": ["the learned potential PET-MAD, with D3's dispersion, relaxed 32 placings, and has a work of separation of 4.00 J/m² for this one, against its own bare slabs", "Pt₂Si ends, before relaxing and in one cell of its face, in Pt, Si at 0.8 Å, Pt at 1.6 Å", "NbP ends, before relaxing and in one cell of its face, in Nb, P at 0.9 Å, Nb at 2.8 Å"], "other_endings": [], "bonding": "shortest distance across 2.71 Å (Nb–Pt, the film's atom first); contacts within 1.17 times their covalent radii and 0.7 Å of both atoms' shortest: Nb–Pt 21.3 per nm² at 2.71–3.30 Å, Nb–Si 8.5 per nm² at 2.71–3.05 Å, P–Pt 2.8 per nm² at 2.78–2.82 Å", "structure": {"cell_A": [[5.907, 3.569, 0.0], [-7.876, 7.139, 0.0], [0.0, 0.0, 38.4]], "symbols": "Pt Si Pt Pt Si Pt Pt Si Pt Pt Si Pt Pt Si Pt Pt Si Pt Pt Si Pt Pt Si Pt Pt Si Pt Pt Si Pt Pt Si Pt Pt Si Pt Pt Si Pt Pt Si Pt Pt Si Pt Pt Si Pt Pt Si Pt Pt Si Pt Pt Si Pt Pt Si Pt P Nb P Nb P Nb P Nb P Nb P Nb P Nb P Nb P Nb P Nb P Nb P Nb P Nb P Nb P Nb P Nb P Nb P Nb P Nb P Nb P Nb P Nb P Nb P Nb P Nb P Nb P Nb P Nb P Nb P Nb", "substrate_atoms": 60, "positions_from_the_learned_potential_A": [[-1.97, 8.72, 6.73], [-0.0, 7.52, 7.21], [-5.91, 6.36, 8.17], [-0.0, 7.56, 9.75], [-5.91, 6.34, 10.58], [-1.97, 8.69, 11.38], [-5.91, 6.21, 13.03], [-1.98, 8.58, 13.84], [-0.02, 7.35, 14.62], [-1.98, 8.57, 16.26], [-3.95, 7.38, 17.21], [-5.87, 6.04, 17.93], [-0.0, 5.16, 6.73], [1.97, 3.95, 7.21], [1.97, 6.36, 8.17], [1.97, 3.99, 9.75], [1.97, 6.34, 10.58], [-0.0, 5.12, 11.38], [1.97, 6.21, 13.03], [-0.01, 4.99, 13.81], [1.98, 3.77, 14.62], [0.03, 4.98, 16.2], [-1.98, 3.77, 17.24], [1.95, 6.14, 17.9], [-3.94, 5.16, 6.73], [-1.97, 3.95, 7.21], [-1.97, 6.36, 8.17], [-1.97, 3.99, 9.75], [-1.97, 6.34, 10.58], [-3.94, 5.12, 11.38], [-1.97, 6.21, 13.03], [-3.93, 4.99, 13.83], [-1.96, 3.77, 14.68], [-3.96, 4.93, 16.23], [0.01, 7.34, 17.08], [-1.99, 6.14, 17.64], [1.97, 1.59, 6.73], [-3.94, 7.52, 7.21], [3.94, 2.79, 8.17], [-3.94, 7.56, 9.75], [3.94, 2.77, 10.58], [1.97, 1.55, 11.38], [3.94, 2.64, 13.03], [1.98, 1.41, 13.84], [-3.92, 7.33, 14.68], [1.99, 1.38, 16.25], [0.04, 0.19, 17.19], [3.89, 2.65, 17.87], [3.94, 5.16, 6.73], [-0.0, 0.38, 7.21], [-0.0, 2.79, 8.17], [-0.0, 0.42, 9.75], [-0.0, 2.77, 10.58], [3.94, 5.12, 11.38], [-0.0, 2.64, 13.03], [3.94, 5.0, 13.83], [0.0, 0.21, 14.67], [3.92, 4.96, 16.24], [1.97, 3.82, 17.07], [0.0, 2.57, 17.7], [0.7, 1.51, 31.67], [1.36, 3.9, 30.84], [-6.36, 7.16, 28.92], [2.17, 2.4, 27.99], [-1.93, 9.84, 26.12], [0.69, 1.51, 25.22], [5.12, 4.19, 23.35], [-0.13, 3.0, 22.41], [0.67, 1.51, 20.56], [1.44, 3.89, 19.73], [3.65, 3.3, 31.67], [-1.6, 2.11, 30.84], [-3.4, 8.95, 28.92], [5.13, 4.19, 27.99], [-4.89, 8.05, 26.12], [3.65, 3.29, 25.22], [2.16, 2.41, 23.34], [2.82, 4.79, 22.48], [3.64, 3.29, 20.63], [-1.68, 2.04, 19.74], [-0.94, 4.49, 31.67], [-0.28, 6.87, 30.84], [-0.12, 3.0, 28.92], [0.53, 5.38, 27.99], [-1.6, 2.11, 26.12], [-0.95, 4.48, 25.22], [-2.42, 3.6, 23.34], [-1.77, 5.96, 22.4], [-0.96, 4.47, 20.5], [-0.25, 6.96, 19.73], [2.01, 6.27, 31.67], [-3.24, 5.08, 30.84], [2.83, 4.78, 28.92], [-2.42, 3.59, 27.99], [1.35, 3.89, 26.12], [2.0, 6.27, 25.22], [0.51, 5.38, 23.34], [1.19, 7.76, 22.47], [1.98, 6.26, 20.59], [-3.33, 5.0, 19.69], [-2.58, 7.46, 31.67], [-1.92, 9.84, 30.84], [-1.76, 5.97, 28.92], [-1.11, 8.35, 27.99], [-3.25, 5.08, 26.12], [-2.59, 7.46, 25.22], [-4.06, 6.56, 23.34], [-3.41, 8.93, 22.46], [-2.61, 7.44, 20.54], [-1.95, 9.85, 19.85], [-5.54, 5.68, 31.67], [-4.88, 8.06, 30.84], [1.19, 7.76, 28.92], [-4.06, 6.57, 27.99], [-0.29, 6.86, 26.12], [-5.54, 5.67, 25.22], [-1.11, 8.34, 23.34], [-6.37, 7.17, 22.46], [-5.53, 5.68, 20.61], [-4.92, 8.05, 19.79]], "relaxed_positions_A": [[-1.97, 8.72, 6.73], [-0.0, 7.52, 7.21], [-5.91, 6.36, 8.17], [-0.0, 7.56, 9.75], [-5.91, 6.34, 10.58], [-1.97, 8.69, 11.38], [-5.91, 6.21, 13.03], [-1.99, 8.58, 13.85], [-0.02, 7.37, 14.63], [-1.99, 8.59, 16.29], [-3.96, 7.38, 17.22], [-5.88, 6.03, 17.92], [-0.0, 5.16, 6.73], [1.97, 3.95, 7.21], [1.97, 6.36, 8.17], [1.97, 3.99, 9.75], [1.97, 6.34, 10.58], [0.0, 5.12, 11.38], [1.97, 6.21, 13.03], [-0.01, 4.98, 13.81], [1.98, 3.76, 14.63], [0.02, 5.0, 16.2], [-1.99, 3.78, 17.27], [1.92, 6.12, 17.89], [-3.94, 5.16, 6.73], [-1.97, 3.95, 7.21], [-1.97, 6.36, 8.17], [-1.97, 3.99, 9.75], [-1.97, 6.34, 10.58], [-3.94, 5.12, 11.38], [-1.97, 6.21, 13.03], [-3.93, 4.99, 13.83], [-1.97, 3.77, 14.69], [-3.96, 4.93, 16.24], [0.0, 7.33, 17.07], [-1.99, 6.15, 17.66], [1.97, 1.59, 6.73], [-3.94, 7.52, 7.21], [3.94, 2.79, 8.17], [-3.94, 7.56, 9.75], [3.94, 2.77, 10.58], [1.97, 1.55, 11.38], [3.94, 2.64, 13.03], [1.98, 1.4, 13.84], [-3.92, 7.33, 14.69], [1.99, 1.35, 16.28], [0.03, 0.2, 17.26], [3.86, 2.65, 17.87], [3.94, 5.16, 6.73], [-0.0, 0.38, 7.21], [-0.0, 2.79, 8.17], [-0.0, 0.42, 9.75], [-0.0, 2.77, 10.58], [3.94, 5.12, 11.38], [0.0, 2.64, 13.03], [3.94, 5.0, 13.83], [-0.0, 0.22, 14.69], [3.92, 4.97, 16.25], [1.95, 3.82, 17.07], [0.0, 2.59, 17.67], [0.7, 1.5, 31.79], [1.36, 3.88, 30.96], [-6.35, 7.15, 29.04], [2.18, 2.39, 28.11], [-1.93, 9.82, 26.24], [0.7, 1.49, 25.33], [5.13, 4.18, 23.47], [-0.13, 2.99, 22.5], [0.67, 1.48, 20.64], [1.45, 3.89, 19.75], [3.66, 3.28, 31.79], [-1.59, 2.09, 30.96], [-3.4, 8.93, 29.04], [5.13, 4.17, 28.11], [-4.88, 8.04, 26.24], [3.65, 3.28, 25.33], [2.17, 2.39, 23.46], [2.83, 4.77, 22.58], [3.64, 3.28, 20.7], [-1.66, 2.04, 19.75], [-0.94, 4.47, 31.79], [-0.28, 6.85, 30.96], [-0.12, 2.98, 29.04], [0.54, 5.36, 28.11], [-1.6, 2.09, 26.24], [-0.94, 4.47, 25.33], [-2.41, 3.58, 23.46], [-1.76, 5.94, 22.49], [-0.95, 4.46, 20.57], [-0.22, 6.96, 19.75], [2.02, 6.26, 31.79], [-3.23, 5.07, 30.96], [2.84, 4.77, 29.04], [-2.41, 3.58, 28.11], [1.35, 3.87, 26.24], [2.01, 6.25, 25.33], [0.52, 5.36, 23.46], [1.2, 7.74, 22.57], [1.98, 6.23, 20.67], [-3.32, 5.0, 19.73], [-2.58, 7.45, 31.79], [-1.92, 9.83, 30.96], [-1.76, 5.96, 29.04], [-1.1, 8.34, 28.11], [-3.24, 5.06, 26.24], [-2.58, 7.44, 25.33], [-4.05, 6.54, 23.46], [-3.4, 8.92, 22.56], [-2.6, 7.42, 20.63], [-1.94, 9.81, 19.87], [-5.53, 5.66, 31.79], [-4.87, 8.04, 30.96], [1.2, 7.74, 29.04], [-4.06, 6.55, 28.11], [-0.29, 6.85, 26.24], [-5.54, 5.66, 25.33], [-1.11, 8.33, 23.46], [-6.36, 7.15, 22.56], [-5.53, 5.66, 20.7], [-4.9, 8.02, 19.8]], "largest_force_eV_per_A": 0.034}, "notes_on_the_results": {"warnings": ["Alone, the slab of NbP has rearranged, moving an atom of Nb by 2.0 Å. Its bare levels are that slab's, and the work is measured against it.", "The new slab is one more start, and not a search of the face's reconstructions, and the second joined cell is one more placing. A lower joined cell would have a higher work, and could have another line-up and dipole. The comparison with measurements had each search's own bare slabs and joined cell, so it doesn't test a work that is found this way."]}, "run_times": ["structure search with the learned potential PET-MAD and D3 (120 atoms): 176 s on 16 vCPUs (AMD EPYC).", "r²SCAN+rVV10 relaxation of a slab in our DFT code, 3 runs (60 to 120 atoms): 59 to 257 s each on 16 vCPUs (AMD EPYC).", "r²SCAN+rVV10 single point of a slab in our DFT code, 3 runs (60 to 120 atoms): 68 to 251 s each on 16 vCPUs (AMD EPYC, Intel Xeon).", "r²SCAN+rVV10 single point of a slab in our DFT code, 2 runs (120 atoms): 118 to 152 s each on 32 vCPUs (AMD EPYC).", "r²SCAN+rVV10 single point of a slab in our DFT code, 3 runs (60 atoms): 71 to 200 s each on 16 vCPUs (AMD EPYC, Intel Xeon).", "r²SCAN+rVV10 relaxation of a slab in our DFT code, 2 runs (60 to 120 atoms): 110 to 465 s each on 16 vCPUs (AMD EPYC).", "search of a film's placings with the learned potential PET-MAD and D3 (120 atoms): 37 s on 16 vCPUs (Intel Xeon)."]}